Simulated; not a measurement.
{"formula": "FePt8Ga2", "space_group": "C2/m", "property": "relaxed structure and formation energy", "method": {"name": "r²SCAN", "program": "our DFT code", "known_error": "On magnetic metals in our tests, it missed measured formation enthalpies by 0.08 eV per atom and volumes by 2% on average. Its competing phases and elements may have used any of our builds. Put on one zero, their energies agreed within 0.13 meV per atom in nine of ten, but about one magnetic run in fifty ended in another state."}, "notes": ["A learned potential took the relaxation's first steps, and DFT finished it. No distortion of lower symmetry was looked for, except any that an order of spins or orbitals brings, so the crystal may be unstable against one.", "The values with spin–orbit coupling rest on a further run, with no atom moved and the spins started along c. All the others leave it out. In our tests on six compounds, our DFT code and VASP differed by 0.01 eV per atom on average in the coupling's effect on the formation energy.", "The hull is built from a list of measured and predicted phases of these elements, in the same method. Most of those were relaxed by a learned potential and then loosely by DFT, which in a few left the potential's cell as it was.", "In our tests the cohesive energies of 22 transition metals missed by 0.4 eV per atom on average, and a compound carries its elements' errors in proportion.", "The states at the Fermi level are averaged over about 0.1 eV.", "A label such as Pt1 counts that element's sites, in the structure's order.", "The formation energy is relative to ferromagnetic bcc Fe, fcc Pt and α-Ga.", "Our list of phases has no other structure of this formula, so none was compared.", "r²SCAN puts the magnetic metals Cr, Fe and Co too low in energy beside many of their compounds, so one that has been made can seem unstable, most of all where that element is among its competing phases. In our tests, the formation energies of CoSb, Co₂P, Zr₂Co, HfCo₂, FeGe, FeSi and Cr₃Si lay about 0.1 to 0.2 eV per atom above measured ones, but those of Pt's alloys with Cr or Fe (CrPt₃, FePt, FePt₃ and Fe₃Pt) lay about as far below.", "r²SCAN can give a metal moments that are too large, or that the real one lacks, and can choose the wrong order."], "values": {"formation_energy_eV_per_atom": -0.353, "energy_above_hull_meV_per_atom": 87, "cohesive_energy_eV_per_atom": 5.42, "band_gap_eV": 0.0, "states_at_fermi_level_per_eV_per_atom": 0.72, "unenhanced_sommerfeld_coefficient_mJ_per_K2_per_mol_of_atoms": 1.69, "density_g_per_cm3": 17.75, "volume_Å3_per_atom": 14.94, "magnetic_order": "ferromagnetic", "kind_of_order_is_decided_in_this_method": true, "net_moment_μB_per_formula_unit": 4.16, "formation_energy_with_spin_orbit_eV_per_atom": -0.327, "band_gap_with_spin_orbit_eV": 0.0, "states_at_fermi_level_with_spin_orbit_per_eV_per_atom": 0.72, "dimensions_of_bonding": 3, "is_polar": false, "nearest_neighbours_Å": {"Pt–Ga": 2.52, "Fe–Pt": 2.62}, "neighbours": {"Fe": "12 Pt at 2.62 to 2.91 Å [cuboctahedron]", "Pt1": "3 Ga (2 at 2.65 and 1 at 2.93 Å), 1 Fe at 2.72 Å and 8 Pt at 2.74 to 2.89 Å [cuboctahedron]", "Pt2": "3 Ga (1 at 2.52 and 2 at 2.80 Å), 1 Fe at 2.62 Å and 8 Pt at 2.75 to 2.86 Å [cuboctahedron]", "Pt3": "3 Ga (1 at 2.57 and 2 at 2.68 Å), 7 Pt at 2.74 to 2.89 Å and 2 Fe at 2.91 Å [cuboctahedron]", "Pt4": "1 Ga at 2.63 Å, 9 Pt at 2.75 to 2.89 Å and 2 Fe at 2.76 Å [cuboctahedron]", "Ga": "10 Pt at 2.52 to 2.93 Å and 2 Ga at 3.13 Å [cuboctahedron]"}, "shortest_distances_of_other_pairs_Å": {"Fe–Ga": 3.88, "Fe–Fe": 4.0}, "lowest_mixture_of_other_formulas": [{"formula": "FePt3", "space_group": "Pm-3m", "share_of_atoms": 0.364, "formation_energy_eV_per_atom": -0.297, "structure_is_from": "the Materials Project"}, {"formula": "Pt3Ga", "space_group": "P4/mbm", "share_of_atoms": 0.364, "formation_energy_eV_per_atom": -0.48, "structure_is_from": "the Materials Project"}, {"formula": "Pt2Ga", "space_group": "Pnma", "share_of_atoms": 0.273, "formation_energy_eV_per_atom": -0.576, "structure_is_by_analogy": true}], "energy_above_that_mixture_meV_per_atom": 87}, "structure": {"cell": {"a": 14.001, "b": 4, "c": 6.181, "beta": 108.31}, "sites": [["Fe", "2a", 0, 0, 0], ["Pt", "4i", 0.0957, 0, 0.4573], ["Pt", "4i", 0.1757, 0, 0.9322], ["Pt", "4i", 0.3496, 0, 0.7825], ["Pt", "4i", 0.4577, 0, 0.2646], ["Ga", "4i", 0.2841, 0, 0.3443]], "relaxed_in": "r²SCAN", "before_relaxation": {"source": "a calculated one from the Alexandria database", "space_group": "C2/m", "cell": {"a": 14.071, "b": 4.027, "c": 6.261, "beta": 108.49}, "sites": [["Fe", "2a", 0, 0, 0], ["Pt", "4i", 0.0968, 0, 0.4577], ["Pt", "4i", 0.1766, 0, 0.9311], ["Pt", "4i", 0.353, 0, 0.7896], ["Pt", "4i", 0.4569, 0, 0.2662], ["Ga", "4i", 0.2825, 0, 0.3468]]}}, "run_times": {"relaxation_and_ground_state": ["The learned potential PET-OMat, first guess at the structure, which DFT may not use (11 atoms): 9 s on 4 vCPUs (AMD EPYC).", "Our DFT code, r²SCAN single point, 2 runs (11 atoms): 21 s (200 k-points, light settings) and 22 s (72 k-points, spin-polarised) on 4 vCPUs (Intel Xeon).", "Our DFT code, r²SCAN single point, 15 runs (spin-polarised): from 7 s (11 atoms, 200 k-points, light settings) to 1.9 min (44 atoms, 160 k-points) on 16 vCPUs, summing to 8.2 min.", "Our DFT code, r²SCAN relaxation, 3 runs (spin-polarised): from 31 s (11 atoms, 243 k-points, 6 steps) to 7.3 min (44 atoms, 160 k-points, 5 steps) on 16 vCPUs (Intel Xeon), summing to 10 min.", "Our DFT code, r²SCAN single point with band energies (11 atoms, 640 k-points, bands at 404 k-points, spin-polarised): 42 s on 16 vCPUs (Intel Xeon).", "Our DFT code, r²SCAN single point with density of states (11 atoms, 135 k-points, 1,080-point k-mesh for the density of states, spin-polarised): 28 s on 16 vCPUs (Intel Xeon).", "Our DFT code, r²SCAN+SOC single point with density of states (11 atoms, 135 k-points, 1,080-point k-mesh for the density of states): 2.6 min on 16 vCPUs (Intel Xeon).", "Together these used 6.0 vCPU-hours."]}}